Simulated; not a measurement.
{"formula": "RbNbO3", "space_group": "P4mm", "property": "point defect", "of": {"defect": "Ba on Rb's site"}, "method": {"name": "r²SCAN supercell at one k-point, searched from several starting structures in PBEsol, corrected for its size, and set against HSE06's band edges", "program": "VASP 6.6.1, with our DFT code for the band edges and the permittivity, and pydefect 0.10.1 for the correction"}, "notes": ["Charges from +1 to −1 were calculated, in a supercell of 50 atoms whose images lie 10.2 Å apart. There, at one mean-value k-point, away from Γ, VASP relaxed ten defect structures with PBEsol, and then, with r²SCAN, the best at each charge that the defect held. A relaxation stops, often at its first step in the second functional, once it is predicted to gain under 4 meV more in the first or 8 meV in the second, and that gain is counted. One that runs out of steps may have up to 50 meV left. The size correction (after Kumagai and Oba) uses a static permittivity of 6 to 42 by axis.", "Only the nearest neighbours are listed, so longer bonds may be left out. In such a compound of Nb, HSE06's gap may be too wide as well as too narrow, and the levels' depths err with it. The edges' error also passes into the formation energies of charged states, and of those with a shallow or localised carrier.", "The remaining notes are on the crystal's structure and ground state.", "The measured crystal that matches it was made under high pressure, and may be only metastable at normal pressure.", "A real form can lie above another if it is made at high pressure or temperature. DFT can also misrank two forms, as r²SCAN puts rutile above anatase, and hcp Co above bcc.", "The gap in r²SCAN is typically 20 to 30% too narrow, by our tests."], "caution": "Some of these results are doubtful; see the notes after them.", "values": {"host_band_gap_eV": 3.06, "stable_charges": [1, 0], "transition_levels": [{"charges": "+1/0", "above_valence_band_eV": 3.05, "below_conduction_band_eV": 0.01, "kind": "shallow donor"}], "formation_energy_with_fermi_level_at_valence_band_top_eV": {"+1": -2.62, "0": 0.43}, "formation_energy_with_fermi_level_in_mid_gap_eV": -1.09, "growth_for_these_energies": {"favours_the_defect": "most", "chemical_potentials_from_elements_at_0_K_eV": {"Ba": -3.3, "Rb": -1.15}, "in_equilibrium_with": ["solid BaNb₈O₁₄ from the Materials Project", "solid BaNb₂O₆ from the Materials Project", "solid Rb₂BaNb₂O₇ from OQMD"]}}, "structure": {"cell": {"a": 3.837, "c": 5.506}, "sites": [["Rb", "1a", 0, 0, 0], ["Nb", "1b", 0.5, 0.5, 0.5083], ["O", "1b", 0.5, 0.5, 0.1854], ["O", "2c", 0.5, 0, 0.5974]], "relaxed_in": "r²SCAN", "starting_structure": "a measured one from the Crystallography Open Database"}, "ground_state": {"method": "r²SCAN", "program": "our DFT code", "energy_above_hull_meV_per_atom": 19, "magnetic_order": "none"}, "notes_on_the_results": {"notes": ["Aligned by the mean electrostatic potential, HSE06's valence-band top lies 0.70 eV below r²SCAN's, and its conduction-band bottom 0.30 eV above r²SCAN's, whose gap is 2.07 eV with the supercell's settings. Unless it is said below, a deep level stays put while those edges move, so its depth changes by that edge's shift.", "The level (+1/0) is shallow: no deeper state of its electron was found by a search that began in PBEsol, and a hydrogen-like model with a calculated band mass of 0.51 free-electron masses binds it by roughly 0.014 eV.", "At a charge of +1, it has 8 O at 2.72 to 2.79 Å, where Rb had 8 O at 2.90 to 2.93 Å.", "At a charge of −1 the extra electrons spread widely from each of the search's usual starting structures that settled in PBEsol, whose conduction band lies too low. So four distorted starting structures were relaxed again at a k-point where that band lies 1.02 eV higher. None gave a settled structure with those electrons localised in the gap. A DX centre isn't ruled out.", "O₂ is taken as no richer than at 1000 K and 1 bar, and all else is at 0 K. With the Fermi level less than 2.62 eV above the valence-band top its energy is below zero, so it would form until it had pushed the Fermi level back.", "The remaining notes are on the crystal's structure and ground state.", "The crystal's relaxation moved far from the starting structure.", "Its volume ends 17% larger and its cell's c ends 28% longer than in the measured structure from which it began, which is beyond the usual error.", "The crystal lies 19 meV per atom above another structure of this formula, a measured one (COD 1530739) in space group P-1."], "on_the_method": {"known_error": "Twenty donors' levels were 0.15 eV from measured ones on average, but the seven deeper than 0.1 eV were 0.4 off and the worst 1.4; formation energies were 0.5 eV off for Schottky and Frenkel pairs, nearly all in halides, and a like calculation of neutral oxygen vacancies was 0.8 eV off."}}, "run_times": {"this_property": ["Our DFT code, r²SCAN single point (5 atoms, 100 k-points): 6 s on 4 vCPUs (Intel Xeon).", "Our DFT code, HSE06 single point with band energies (5 atoms, 108 k-points, bands at 2 k-points): 11 s on 16 vCPUs (AMD EPYC).", "Our DFT code, r²SCAN single point with band energies (5 atoms, 216 k-points, bands at 4 k-points): 11 s on 4 vCPUs (Intel Xeon).", "Our DFT code, r²SCAN DFPT Γ-point phonons, permittivity and Born charges with their ground state (5 atoms, 100 k-points, further k-points of its own for the field's response): 63 s on 4 vCPUs (Intel Xeon).", "pydefect, finite-size charge corrections, 9 runs: 2 to 3 s each on 4 vCPUs (Intel Xeon), summing to 19 s.", "Its runs, timed or not, include those on the perfect crystal, and any on an element, but not those behind its hull of competing phases."]}}